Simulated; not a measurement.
{"material": "amorphous SiO₂/largely crystalline HfO₂ with an oxide layer of 75% Zr and 25% Mg", "family": "dipole layers between amorphous silica and largely crystalline hafnia", "design": {"dopant": "Mg", "codopant": "Zr", "share": 75}, "added_cations_1e14_per_cm2": {"Mg": 1.81, "Zr": 5.44}, "method": "Learned potentials made this structure. NEP89 quenched the two films, and PET-MAD relaxed them, and then, with every mass set to 25 u, melted the middle of the stack at 5000 K, held it at 3200 K for 4.5 ps, cooled it to 1400 K in 9 ps and then to 100 K, and relaxed it. r²SCAN at 500 eV (PAW, Γ point, dipole correction) then relaxed it for up to 12 steps, towards 0.12 eV/Å. Atoms tagged 0 stayed where the potentials put them, and those tagged 2 moved as one body. The undoped stacks' and crystalline oxides' values were calculated beforehand in the DFT code, with the same PAW files. A threshold shift is the vacuum step of a blank, which is the same stack with a layer of HfO₂, less this stack's.", "check_against_measurements": "This method missed its check: for six elements, differences between mean shifts were 0.32 V off, where 0.25 was allowed and predicting no change gives 0.44. That supports a large change's direction, and not its size. The other quantities are unchecked. No measured shift was compared for Zr.", "limits": "There is no silicon channel, gate metal or fixed charge, and the layer was put at the interface by hand. The potentials have no explicit long-range electrostatics. PET-MAD's energies favour large dipoles more than r²SCAN's do, so it probably exaggerates differences between layers. The slab's free faces can set its gap. The melt's height is fixed by an assumed volume for each oxide, which the added thickness mostly repeats.", "note": "This is one small glass. Its step scatters from glass to glass by 0.6 to 1.2 V, depending on the layer, so only the mean of many is a prediction. A state's shares are as the DFT code divides it among the atoms, and another division would give other shares.", "zero_of_the_shifts": "The blank only adds HfO₂ to HfO₂, which should shift nothing, yet its vacuum step lies 0.26 ± 0.05 V from that of the stack with no layer, for an unknown cause. So the zero of these shifts is unsure by about that much, and those from the blank were mostly more negative than the measured ones. This layer's mean shift is negative from the blank and positive from the stack with no layer, so the calculation doesn't show which way it moves a threshold.", "threshold_shift_of_all_cells_V": {"mean": -0.092, "standard_error": 0.061, "cells": 128, "mean_from_the_stack_with_no_layer": 0.173}, "r2SCAN": {"vacuum_step_hafnia_less_silica_eV": -1.875, "slab_gap_eV": 3.758, "highest_filled_state_shares": {"O": 0.96, "Si": 0.02, "Hf": 0.01, "Zr": 0.01, "Mg": 0.0}, "lowest_empty_state_shares": {"O": 0.28, "Si": 0.02, "Hf": 0.02, "Zr": 0.67, "Mg": 0.0}, "threshold_shift_V": 0.959, "largest_force_left_eV_per_angstrom": 0.25, "dopants": {"Mg": {"effective_coordination_number": 4.86, "oxygen_bond_angstrom": 2.07, "share_of_its_oxygens_on_Si": 0.4, "share_of_its_oxygens_on_Hf": 0.8}, "Zr": {"effective_coordination_number": 4.51, "oxygen_bond_angstrom": 2.027, "share_of_its_oxygens_on_Si": 0.79, "share_of_its_oxygens_on_Hf": 0.21}}, "Si_O_Si_bridges": 35, "oxygens_on_one_Si": 26, "O_O_bonds": 0}, "structure_from_the_learned_potentials": {"cell_angstrom": [10.5, 10.5, 29.0], "elements": "O O O O O O O O O O Si O O Si O Si O Si Si Si O O Si O Si Si O O O O O O O O O Si Si Si Si O O O O Si Si Si Si O O O O O O Si O Si Si Si O Si Si O O O Si O O O O O O O O O Hf O O Hf O O O O Hf Hf O Hf Hf O O O O O O O Hf Hf Hf O O O Hf O O O O Hf O O O O O Hf Hf O O O O Hf O O O Hf Hf O O Hf Hf O O O Hf O Hf O O Hf Hf O Hf O Hf O O O O Zr O O O Zr Mg O Mg Zr O O O Zr O O O Zr O Zr O O", "tags": "1111110101100110011011001100011111101000000011001010110101000101010000002122121222221111211211111221122111122212122222112121221122222111112122111111111111111111111111", "positions_angstrom": [[4.957, 1.7, 12.253], [3.332, 7.496, 13.149], [9.319, 10.111, 10.836], [1.145, 0.596, 10.166], [9.673, 5.954, 11.315], [8.817, 4.13, 14.677], [4.453, 9.65, 6.791], [9.824, 5.475, 16.576], [8.537, 1.467, 6.342], [7.809, 7.044, 9.99], [2.29, 2.438, 15.207], [7.376, 3.233, 5.029], [0.946, 4.693, 7.031], [3.617, 2.553, 12.582], [5.716, 10.48, 10.525], [6.876, 3.673, 8.952], [5.668, 2.308, 6.554], [4.999, 0.105, 11.946], [1.339, 2.214, 10.4], [7.638, 4.477, 6.07], [7.733, 4.484, 10.056], [6.947, 2.107, 9.465], [7.037, 1.801, 5.814], [3.736, 7.984, 8.85], [9.538, 5.565, 15.006], [10.334, 10.291, 9.597], [4.227, 7.091, 6.443], [0.634, 2.072, 6.622], [2.06, 8.692, 6.924], [4.769, 8.957, 15.317], [3.134, 1.782, 13.96], [4.123, 5.96, 10.638], [3.588, 9.908, 12.314], [0.186, 2.866, 11.351], [2.272, 1.287, 16.403], [10.15, 5.696, 7.055], [4.803, 7.39, 15.878], [1.544, 3.213, 7.36], [5.978, 0.838, 9.201], [6.539, 0.26, 5.437], [0.088, 8.867, 8.756], [5.784, 6.479, 8.42], [7.687, 3.846, 7.568], [4.573, 2.698, 7.68], [2.482, 8.846, 13.057], [4.779, 7.023, 9.639], [0.469, 8.68, 7.174], [9.09, 5.178, 5.929], [5.615, 7.996, 10.694], [5.279, 3.87, 8.595], [6.21, 10.198, 13.037], [10.352, 9.984, 6.399], [2.688, 2.382, 11.284], [6.953, 7.33, 11.331], [9.738, 0.863, 8.529], [8.399, 0.656, 16.85], [5.798, 6.813, 6.812], [8.776, 5.764, 9.973], [4.536, 1.378, 8.636], [9.944, 0.983, 6.929], [3.575, 8.362, 7.261], [6.432, 6.144, 12.295], [6.461, 5.6, 5.983], [0.166, 5.771, 13.864], [6.073, 9.755, 6.654], [3.913, 4.07, 12.941], [9.519, 5.755, 8.548], [6.605, 8.215, 6.502], [3.15, 3.108, 7.019], [6.627, 10.364, 8.07], [1.504, 2.949, 8.948], [10.481, 7.232, 6.657], [4.707, 1.248, 22.153], [1.262, 4.897, 18.386], [1.205, 7.97, 23.543], [1.202, 9.224, 21.96], [8.581, 6.874, 14.697], [6.454, 5.385, 22.443], [1.529, 10.066, 18.067], [1.207, 6.498, 22.155], [6.453, 4.01, 23.913], [8.201, 9.226, 21.96], [9.955, 5.387, 22.443], [4.707, 2.718, 23.545], [8.342, 7.329, 18.033], [1.121, 3.662, 19.931], [0.893, 10.023, 16.08], [9.998, 5.084, 20.353], [8.204, 6.501, 22.153], [9.99, 2.56, 19.662], [2.77, 2.513, 19.681], [1.208, 3.972, 21.963], [10.13, 8.564, 16.456], [6.522, 10.305, 20.319], [2.833, 6.312, 18.575], [1.093, 8.993, 19.808], [3.055, 0.949, 18.428], [2.957, 1.57, 23.971], [2.954, 4.011, 23.921], [1.144, 7.43, 18.418], [8.275, 3.492, 19.989], [9.95, 1.572, 23.97], [2.957, 6.822, 23.971], [6.354, 5.128, 20.233], [7.748, 2.027, 17.371], [6.636, 6.061, 18.318], [4.615, 5.094, 18.261], [6.454, 9.262, 23.918], [8.205, 1.253, 22.144], [4.705, 6.5, 22.151], [2.911, 10.376, 20.256], [9.952, 0.136, 22.444], [4.719, 3.753, 19.839], [6.454, 6.819, 23.97], [9.955, 6.821, 23.969], [4.711, 9.225, 21.958], [4.702, 3.973, 21.962], [2.954, 0.136, 22.443], [6.322, 7.81, 19.542], [6.489, 2.589, 19.963], [1.204, 1.248, 22.16], [4.792, 9.063, 19.883], [4.706, 7.97, 23.543], [9.95, 10.207, 20.287], [2.955, 9.263, 23.912], [8.205, 2.72, 23.539], [4.897, 3.706, 16.47], [4.683, 2.475, 18.084], [8.205, 3.978, 21.957], [6.459, 1.569, 23.968], [8.204, 7.97, 23.544], [9.953, 4.013, 23.914], [6.457, 0.133, 22.442], [3.015, 5.057, 20.333], [3.18, 7.829, 19.85], [10.042, 6.198, 18.581], [8.254, 8.999, 19.803], [4.732, 10.352, 18.29], [1.205, 2.721, 23.547], [5.449, 2.031, 15.532], [2.956, 5.383, 22.448], [9.95, 9.263, 23.915], [9.841, 7.742, 20.026], [8.301, 4.776, 18.486], [8.121, 10.05, 18.031], [9.966, 7.41, 12.775], [9.863, 0.813, 16.246], [6.263, 7.437, 16.692], [1.111, 8.403, 12.268], [9.966, 3.122, 13.204], [8.301, 3.831, 16.641], [7.984, 8.196, 12.23], [6.304, 1.121, 18.699], [8.432, 10.246, 12.596], [8.758, 1.642, 13.176], [9.526, 9.284, 13.851], [6.578, 4.724, 16.687], [5.564, 0.192, 14.923], [1.981, 9.5, 14.483], [7.439, 10.309, 15.687], [4.83, 6.146, 14.857], [4.482, 5.953, 12.708], [0.839, 2.687, 14.534], [8.24, 8.239, 16.145], [3.643, 7.229, 16.999], [3.004, 3.738, 15.829]]}, "structure_after_r2SCAN": {"cell_angstrom": [10.5, 10.5, 29.0], "elements": "O O O O O O O O O O Si O O Si O Si O Si Si Si O O Si O Si Si O O O O O O O O O Si Si Si Si O O O O Si Si Si Si O O O O O O Si O Si Si Si O Si Si O O O Si O O O O O O O O O Hf O O Hf O O O O Hf Hf O Hf Hf O O O O O O O Hf Hf Hf O O O Hf O O O O Hf O O O O O Hf Hf O O O O Hf O O O Hf Hf O O Hf Hf O O O Hf O Hf O O Hf Hf O Hf O Hf O O O O Zr O O O Zr Mg O Mg Zr O O O Zr O O O Zr O Zr O O", "tags": "1111110101100110011011001100011111101000000011001010110101000101010000002122121222221111211211111221122111122212122222112121221122222111112122111111111111111111111111", "positions_angstrom": [[4.858, 1.256, 12.6], [3.335, 7.175, 13.126], [9.378, 10.127, 10.831], [1.235, 0.527, 10.083], [9.688, 5.821, 11.299], [8.653, 4.185, 14.35], [4.453, 9.65, 6.791], [9.627, 5.331, 16.37], [8.537, 1.467, 6.342], [7.838, 7.017, 9.974], [2.024, 2.361, 15.104], [7.376, 3.233, 5.029], [0.946, 4.693, 7.031], [3.605, 2.323, 12.543], [5.706, 10.46, 10.484], [6.876, 3.673, 8.952], [5.668, 2.308, 6.554], [5.035, -0.217, 11.897], [1.479, 2.125, 10.347], [7.638, 4.477, 6.07], [7.724, 4.464, 10.069], [6.941, 2.107, 9.48], [7.037, 1.801, 5.814], [3.736, 7.984, 8.85], [9.397, 5.562, 14.813], [10.366, 10.29, 9.574], [4.227, 7.091, 6.443], [0.634, 2.072, 6.622], [2.06, 8.692, 6.924], [4.848, 8.648, 15.088], [2.663, 1.76, 13.728], [4.19, 5.908, 10.601], [3.638, 9.559, 12.187], [0.394, 2.756, 11.381], [2.082, 1.11, 16.187], [10.15, 5.696, 7.055], [4.754, 7.111, 15.707], [1.544, 3.213, 7.36], [5.978, 0.838, 9.201], [6.539, 0.26, 5.437], [0.088, 8.867, 8.756], [5.784, 6.479, 8.42], [7.687, 3.846, 7.568], [4.573, 2.698, 7.68], [2.543, 8.551, 12.945], [4.792, 7.024, 9.626], [0.469, 8.68, 7.174], [9.09, 5.178, 5.929], [5.655, 7.981, 10.693], [5.279, 3.87, 8.595], [6.299, 9.851, 12.888], [10.352, 9.984, 6.399], [2.924, 2.224, 11.096], [7.005, 7.315, 11.324], [9.738, 0.863, 8.529], [8.34, 0.446, 16.627], [5.798, 6.813, 6.812], [8.779, 5.721, 9.962], [4.536, 1.378, 8.636], [9.944, 0.983, 6.929], [3.575, 8.362, 7.261], [6.495, 6.128, 12.283], [6.461, 5.6, 5.983], [0.164, 5.84, 13.85], [6.073, 9.755, 6.654], [4.168, 3.775, 12.867], [9.519, 5.755, 8.548], [6.605, 8.215, 6.502], [3.15, 3.108, 7.019], [6.627, 10.364, 8.07], [1.504, 2.949, 8.948], [10.481, 7.232, 6.657], [4.644, 0.828, 21.866], [1.154, 4.575, 18.106], [1.141, 7.55, 23.255], [1.139, 8.804, 21.672], [8.461, 6.878, 14.54], [6.39, 4.965, 22.155], [1.477, 9.742, 17.758], [1.144, 6.078, 21.868], [6.39, 3.59, 23.625], [8.137, 8.806, 21.672], [9.891, 4.967, 22.155], [4.643, 2.298, 23.257], [8.243, 7.094, 17.947], [1.033, 3.299, 19.632], [0.757, 9.759, 15.781], [9.936, 4.699, 20.095], [8.141, 6.081, 21.865], [9.91, 2.2, 19.347], [2.685, 2.153, 19.413], [1.144, 3.552, 21.675], [9.988, 8.366, 16.298], [6.454, 9.921, 20.028], [2.741, 5.978, 18.291], [1.084, 8.644, 19.491], [2.974, 0.637, 18.115], [2.893, 1.15, 23.683], [2.891, 3.591, 23.634], [1.067, 7.106, 18.116], [8.185, 3.109, 19.682], [9.886, 1.152, 23.682], [2.893, 6.402, 23.683], [6.298, 4.728, 19.98], [7.683, 1.804, 17.165], [6.562, 5.713, 18.134], [4.55, 4.806, 18.003], [6.39, 8.842, 23.63], [8.142, 0.833, 21.857], [4.641, 6.08, 21.864], [2.838, 10.02, 19.961], [9.889, -0.284, 22.156], [4.62, 3.392, 19.541], [6.39, 6.399, 23.682], [9.891, 6.401, 23.681], [4.647, 8.805, 21.67], [4.638, 3.553, 21.674], [2.891, -0.284, 22.155], [6.136, 7.405, 19.313], [6.391, 2.217, 19.704], [1.14, 0.828, 21.872], [4.703, 8.719, 19.584], [4.643, 7.55, 23.255], [9.874, 9.859, 19.982], [2.891, 8.843, 23.624], [8.141, 2.3, 23.251], [4.815, 3.514, 16.165], [4.584, 2.198, 17.797], [8.141, 3.558, 21.669], [6.396, 1.149, 23.68], [8.14, 7.55, 23.256], [9.89, 3.593, 23.626], [6.393, -0.287, 22.154], [2.929, 4.685, 20.04], [3.066, 7.479, 19.588], [9.967, 5.891, 18.381], [8.237, 8.675, 19.555], [4.65, 10.035, 17.986], [1.141, 2.301, 23.259], [5.291, 1.766, 15.328], [2.892, 4.963, 22.16], [9.886, 8.843, 23.628], [9.834, 7.398, 19.821], [8.256, 4.472, 18.253], [8.006, 9.786, 17.762], [10.065, 7.358, 12.648], [9.808, 0.629, 16.064], [6.182, 7.125, 16.56], [1.23, 8.211, 12.046], [9.874, 3.094, 13.06], [8.283, 3.628, 16.352], [8.118, 8.146, 12.167], [6.195, 0.792, 18.41], [8.532, 10.176, 12.604], [8.663, 1.611, 13.076], [9.834, 9.302, 13.711], [6.531, 4.413, 16.47], [5.513, -0.046, 14.687], [2.064, 9.22, 14.355], [7.423, 10.13, 15.425], [4.798, 5.766, 14.791], [4.568, 5.716, 12.634], [0.525, 2.747, 14.627], [8.069, 8.058, 16.111], [3.543, 7.003, 16.774], [2.866, 3.589, 15.701]]}, "run_times": ["melt and quench of 2 cells with the learned potential PET-MAD, 64 runs (166 atoms): 2,265 to 5,915 s each on 4 vCPUs (AMD EPYC, Intel Xeon).", "r²SCAN relaxation, 128 runs (166 atoms): 116 to 1,186 s each on 16 vCPUs (AMD EPYC, Intel Xeon).", "HSE06 single point, 4 runs (166 atoms): 663 to 795 s each on 16 vCPUs (AMD EPYC, Intel Xeon)."]}